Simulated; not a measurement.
{"formula": "AgMgCrF6", "space_group": "P-31c", "property": "band gap", "method": {"name": "HSE06, without phonons or spin–orbit coupling", "program": "dft", "known_error": "In our tests on 44 magnetic insulators of 3d metals, HSE06 missed the measured gap, mostly an edge of absorption, by 0.7 eV on average, and was usually too wide."}, "notes": ["The least direct gap is taken within one spin.", "HSE06's band edges were sought on its k-mesh, at points where the ground state's bands lie at or near their edges, and where its own levels pointed to a narrower gap. So a place that symmetry doesn't fix is usually taken from those bands, and is only rough.", "Excitations within a partly filled d shell can absorb light far below this gap.", "Coordinates of k are in the reciprocal axes of the conventional cell.", "The remaining notes are on the crystal's structure and ground state.", "r²SCAN+U can choose the wrong magnetic order, or give one to a crystal that really has none."], "caution": "The crystal's structure or ground state is in some doubt; see the notes after the results.", "values": {"band_gap_eV": 4.99, "gap_type": "indirect", "valence_top_at": "Γ", "conduction_bottom_at": "near k = (0.45, −0.23, 0.34)", "least_direct_gap_eV": 5.03, "least_direct_gap_at": "M", "sizes_of_the_largest_moments_within_atomic_spheres_μB": {"Cr": 2.44}}, "structure": {"cell": {"a": 5.214, "c": 10.305}, "sites": [["Ag", "2b", 0, 0, 0], ["Mg", "2c", "1/3", "2/3", 0.25], ["Cr", "2d", "2/3", "1/3", 0.25], ["F", "12i", 0.0106, 0.3743, 0.6487]], "relaxed_in": "r²SCAN+U (U = 1 eV on Cr)", "starting_structure": "a calculated one from the Alexandria database"}, "ground_state": {"method": "r²SCAN+U", "program": "dft", "energy_above_hull_meV_per_atom": 32, "band_gap_eV": 3.28, "magnetic_order": "ferromagnetic", "kind_of_order_is_decided_in_this_method": false}, "notes_on_the_results": {"notes": ["Both edges belong to the majority spin.", "The remaining notes are on the crystal's structure and ground state.", "The magnetic order is undecided, since the lowest states are too close to rank with confidence.", "The gap depends on the order: in r²SCAN+U and on the same k-points, another state, with opposed spins and no net moment, has a gap that is 0.12 eV wider."]}, "run_times": {"this_property": ["HSE06 single point with band energies (18 atoms, 32 k-points, bands at 2 k-points, spin-polarised): 54 s on 16 vCPUs (AMD EPYC)."]}}